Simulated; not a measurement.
{"formula": "Pd2SnSb", "space_group": "Pbcm", "property": "orbital make-up of the electronic states", "method": {"name": "r²SCAN, with Löwdin's projections of the states", "program": "our DFT code", "known_error": "In our tests on 61 crystals, our DFT code and VASP agreed within 0.05 eV on a centre and 1 point on a share nine times in ten, but another choice of orbitals often changes a share by 10 to 60% of itself, and typically moves a centre by 0.1 eV, or by 0.3 for an early metal's d and 0.7 for a metal's p."}, "notes": ["Our DFT code projects the states on free atoms' orbitals, made orthogonal by Löwdin's method, and our own script averages over energy, so counts and shares are approximate.", "A shell's centre is the mean energy of the middle 80% of its filled states, over all its element's atoms, and its marks are the means around their 10% and 90% points. Its count includes its share of the bonds, so a formally empty shell has one too.", "Energies are from the Fermi level, and states are counted down to −12 eV, or −17 for Sn 5s, Sn 5p, Sb 5s and Sb 5p. A shell may have gaps between its marks, so its centre is a mean and needn't be a level. Weight in a distant band can pull a mark far out, and the centre too.", "Densities of states are of both spins, and are converged to about 5%, except beside narrow peaks and in dips. Those at the Fermi level are averaged over about 0.1 eV, so beside a steep edge they take in its tail.", "The rest of the states lies in shells that aren't named, such as most elements' outer s, or in no orbital, as between the atoms. Most metals' empty p shells aren't projected on, so their neighbours' counts and shares take in part of that weight.", "These states are calculated without spin–orbit coupling, which would split Sb 5p and Sn 5p."], "structure": {"cell": {"a": 8.146, "b": 7.041, "c": 5.669}, "sites": [["Pd", "4c", 0.1233, 0.25, 0], ["Pd", "4c", 0.6264, 0.25, 0], ["Sn", "4d", 0.377, 0.0863, 0.25], ["Sb", "4d", 0.1277, 0.5802, 0.25]], "relaxed_in": "r²SCAN", "starting_structure": "a calculated one from the Alexandria database"}, "values": {"filled_shells": {"Pd 4d": {"electrons_per_atom": 9.3, "centre_eV": -3.57, "lower_mark_eV": -5.2, "upper_mark_eV": -2.0}, "Sn 5s": {"electrons_per_atom": 1.5, "centre_eV": -7.51, "lower_mark_eV": -9.1, "upper_mark_eV": -2.3}, "Sn 5p": {"electrons_per_atom": 2.5, "centre_eV": -3.21, "lower_mark_eV": -6.3, "upper_mark_eV": -0.5}, "Sb 5s": {"electrons_per_atom": 1.7, "centre_eV": -9.66, "lower_mark_eV": -11.2, "upper_mark_eV": -3.2}, "Sb 5p": {"electrons_per_atom": 3.2, "centre_eV": -3.59, "lower_mark_eV": -5.9, "upper_mark_eV": -0.6}}, "states_at_the_fermi_level_per_eV_per_atom": 0.4, "mean_states_per_eV_per_atom_in_ranges_from_the_fermi_level": {"−1.5 to 0 eV": 0.46, "−0.3 to 0 eV": 0.5, "0 to 0.3 eV": 0.35, "0 to 1.5 eV": 0.37}, "shares_at_the_fermi_level_percent": {"Pd 4d": 31, "Sb 5p": 28, "Sn 5p": 26, "Sn 5s": 5, "Sb 5s": 4, "the rest": 6}, "states_at_the_fermi_level_per_eV_per_atom_of_its_element": {"Pd 4d": 0.24, "Sn 5s": 0.078, "Sn 5p": 0.41, "Sb 5s": 0.064, "Sb 5p": 0.45}}, "ground_state": {"method": "r²SCAN", "program": "our DFT code", "energy_above_hull_meV_per_atom": 0, "magnetic_order": "none"}, "notes_on_the_results": {"notes": ["Within 1.5 eV of the Fermi level the density of states, per eV and atom and averaged over about 0.1 eV, is highest (0.53) at −0.20 eV. Within 1.5 eV of the Fermi level it is lowest (0.33) at +0.40 eV."]}, "run_times": {"this_property": ["Our DFT code, r²SCAN single point with density of states (16 atoms, 150 k-points, 960-point k-mesh for the density of states): 1.9 min on 16 vCPUs (Intel Xeon)."]}}